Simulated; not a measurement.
{"formula": "Ba4Pu3O10", "space_group": "I4/mmm", "property": "effective masses", "method": {"name": "r²SCAN without spin–orbit coupling or phonons, as the bare bands' conductivity masses, averaged over each edge's carriers at 300 K", "program": "The DFT code and BoltzTraP2 26.3.1"}, "notes": ["A carrier's mass is the harmonic mean over directions.", "The distance to the next band is the least at one k-point, among the states within 0.1 eV of the edge.", "The moments are held in their order, which a real crystal may have lost at 300 K. Another order, even of nearly the same energy, can halve or double a heavy mass.", "Values are capped at 50 mₑ. A heavier mass is only rough, and the interpolation's noise can make it far too light.", "In reality an actinide's 5f bands are much changed by spin–orbit coupling and by correlation, which are left out, so the figures for any edge that is made of them are only a rough guide.", "The remaining notes are on the crystal's structure and ground state.", "A partly filled 5f shell has several states in r²SCAN, and a calculation can end in one that is up to 0.1 eV per atom above the lowest, with another gap and another ranking of the magnetic orders.", "r²SCAN puts the filled 5f levels of plutonium too high and the empty ones too low, so the real gap may be much wider than r²SCAN's, as it was by 1.5 to 2 eV in our tests of three dioxides.", "With spin–orbit coupling a gap in r²SCAN is usually too narrow, so it needn't be nearer the real one than the gap without.", "r²SCAN can choose the wrong magnetic order, or give one to a crystal that really has none."], "caution": "Some of these results are doubtful; see the notes after them.", "structure": {"cell": {"a": 4.4, "c": 30.918}, "sites": [["Ba", "4e", 0, 0, 0.2955], ["Ba", "4e", 0, 0, 0.4298], ["Pu", "2a", 0, 0, 0], ["Pu", "4e", 0, 0, 0.1423], ["O", "4c", 0, 0.5, 0], ["O", "4e", 0, 0, 0.071], ["O", "4e", 0, 0, 0.2133], ["O", "8g", 0, 0.5, 0.141]], "relaxed_in": "r²SCAN", "starting_structure": "a calculated one from the Alexandria database"}, "values": {"electron_mass_mₑ": 4.0, "electron_masses_by_direction_mₑ": {"in the ab plane": 3.2, "along c": 8.1}, "electron_density_of_states_mass_mₑ": 4.9, "effective_density_of_conduction_states_at_300_K_per_cm3": 2.7e+20, "distance_to_the_next_conduction_band_of_its_spin_eV": 0.0, "hole_mass_mₑ": "over 50", "hole_masses_by_direction_mₑ": {"in the ab plane": "over 50", "along c": "over 50"}, "hole_density_of_states_mass_mₑ": 36, "effective_density_of_valence_states_at_300_K_per_cm3": 5.3e+21, "distance_to_the_next_valence_band_of_its_spin_eV": 0.0}, "ground_state": {"method": "r²SCAN", "program": "dft", "energy_above_hull_meV_per_atom": 34, "magnetic_order": "antiferromagnetic"}, "notes_on_the_results": {"notes": ["Spin–orbit coupling, which is left out, takes much of r²SCAN's gap, so the real masses may be far from these, and even several times lighter.", "Holes: 560 mₑ in the ab plane and 13000 along c, with a harmonic mean of 830. Their density-of-states mass, with all bands and valleys, is 35.5 mₑ. Two bands of one spin meet at the edge, to within 5 meV.", "The gap of these bands, 1.11 eV, is well under HSE06's, 3.50, so their edges may be other states than the real ones, or have other shapes.", "The magnetic cell is twice as large as the crystal's primitive cell. That folds the bands, so the next band can be the same one, brought from another wavevector.", "The remaining notes are on the crystal's structure and ground state.", "The ground state's moments on plutonium are the spins alone, without the orbital moments that spin–orbit coupling brings. The real moments on plutonium, and their order, may be quite different, or they may vanish.", "The ground state's band edges weren't searched for again with spin–orbit coupling, so its gap with that may be too wide."], "on_the_method": {"known_error": "We have no test on magnets or on bands as narrow as its electrons' and holes', whose masses depend strongly on the functional, and whose real carriers often hop as small polarons."}}, "run_times": {"this_property": ["r²SCAN single point with band energies, 8 runs (34 atoms, 60 k-points, spin-polarised): from 43 s (bands at 1 k-point) to 6.2 min (bands at 160 k-points) on 16 vCPUs, summing to 24 min.", "BoltzTraP2, band interpolation and Boltzmann transport (34 atoms, 42 bands, 154 irreducible k-points): 8 s on 4 vCPUs (AMD EPYC).", "Together these used 6.5 vCPU-hours."]}}